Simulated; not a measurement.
{"formula": "ZnTe", "space_group": "F-43m", "property": "point defect", "of": {"defect": "S on Te's site"}, "method": {"name": "DD-RSH-CAM supercell at one k-point, with the atoms relaxed from where r²SCAN+rVV10 left them after a search in PBEsol, and corrected for its size, with r²SCAN+rVV10's changes of energy in a larger supercell of 128 atoms", "program": "VASP 6.6.1, with our DFT code for the band gap and the permittivities, and pydefect 0.10.1 for the correction", "known_error": "This sort of defect wasn't checked systematically, but donors' levels deeper than 0.1 eV were 0.4 eV from measured ones on average, and anion vacancies' 0.2 eV; those tests had no larger supercell and no relaxation in the hybrid. This method failed a later check on impurities of many sorts, though it would have passed without the cases in Ge. It missed 6 of 24 measured levels, and we allowed at most a fifth. With each missed one put at a band edge, it was off by 19% of the gap on average, and a guess of mid-gap by 28%. That leaves out 82 more, which it hadn't settled or hadn't been run for. Of the 17 in hosts other than Ge it missed 3, and was off by 14%, against that guess's 25%."}, "notes": ["Charges from +2 to −2 were calculated, in a supercell of 54 atoms whose images lie 12.9 Å apart. There, at one mean-value k-point, away from Γ, VASP relaxed 17 defect structures with PBEsol, and then, with r²SCAN+rVV10, the best at each charge that the defect held. A relaxation stops, often at its first step in the second functional, once it is predicted to gain under 4 meV more in the first or 8 meV in the second, and that gain is counted. One that runs out of steps may have up to 50 meV left. The size correction (after Kumagai and Oba) uses a static permittivity of 10.3.", "An electron that might trap itself beside it wasn't sought. Only the nearest neighbours are listed, so longer bonds may be left out.", "The remaining notes are on the crystal's structure and ground state.", "The gap in r²SCAN+rVV10 is typically 20 to 30% too narrow, by our tests.", "With spin–orbit coupling a gap in r²SCAN+rVV10 is usually too narrow, so it needn't be nearer the real one than the gap without."], "values": {"host_band_gap_eV": 2.8, "stable_charges": [0], "transition_levels": []}, "structure": {"cell": {"a": 6.082}, "sites": [["Zn", "4a", 0, 0, 0], ["Te", "4c", 0.25, 0.25, 0.25]], "relaxed_in": "r²SCAN+rVV10", "starting_structure": "a measured one from the Crystallography Open Database"}, "ground_state": {"method": "r²SCAN+rVV10", "program": "our DFT code", "energy_above_hull_meV_per_atom": 0, "magnetic_order": "none"}, "notes_on_the_results": {"notes": ["VASP then relaxed the perfect cell and four of the defect's structures in DD-RSH-CAM, on the same lattice but without dispersion forces. The perfect cell's atoms hardly moved. The valence-band top is the perfect cell's highest level, moved by r²SCAN's step from its k-point to the true top, and the gap of 2.8 eV is DD-RSH-CAM's by our DFT code. These values leave out spin–orbit coupling, which narrows the ground state's gap by 0.28 eV. DD-RSH-CAM's share of exact exchange falls from 100% at short range to 13% at long range, which is the inverse of the crystal's electronic permittivity, and is half way between at 0.4 Å.", "With r²SCAN+rVV10, VASP also relaxed the states that are stable or nearly so in a larger supercell, of 128 atoms whose images lie 17.2 Å apart, and corrected them likewise. That changed their energies by −0.05 eV at 0. DD-RSH-CAM wasn't run in that cell, and its energies at those charges are given the same changes.", "The defect is neutral at every Fermi level, with no level found in the gap. No positive state was found to be stable in the gap. No negative state was found to be stable in the gap (though the crossing (0/−1) lies only 0.35 eV inside the conduction band).", "Counting from the valence-band top, the study from r²SCAN+rVV10's energies, in HSE06's gap of 2.3 eV, has no level in the gap.", "At a charge of 0, it has 4 Zn at 2.40 to 2.43 Å, where Te had 4 Zn at 2.63 Å.", "The defect's own relaxation in DD-RSH-CAM gained 0.04 eV at +2, 0.00 eV at 0, 0.01 eV at −1 and 0.01 eV at −2.", "The functionals r²SCAN+rVV10, HSE06 and DD-RSH-CAM agree that this defect stays neutral, with no donor or acceptor level. These results aren't independent: each hybrid starts from r²SCAN+rVV10's structures and spins and tries no other charge, and r²SCAN+rVV10 takes HSE06's band edges."]}, "run_times": {"this_property": ["Our DFT code, r²SCAN DFPT permittivity and Born charges with their ground state (2 atoms, 7×7×7 k-mesh, further k-points of its own for the field's response): 11 s on 4 vCPUs (AMD EPYC).", "Our DFT code, RPA@r²SCAN dielectric matrix at one q-point with its ground state (2 atoms, 2×2×2 k-mesh, 505 empty bands, 150 eV screening cutoff): 3 s on 4 vCPUs (AMD EPYC).", "Our DFT code, DD-RSH-CAM single point (2 atoms, 6×6×6 k-mesh): 6 s on 16 vCPUs (AMD EPYC).", "Our DFT code, DD-RSH-CAM's screened stand-in single point with band energies (2 atoms, 6×6×6 k-mesh, bands at 3 k-points): 15 s on 16 vCPUs (AMD EPYC).", "Our DFT code, r²SCAN single point, 2 runs (2 atoms): 4 s (6×6×6 k-mesh) and 5 s (9×9×9 k-mesh) on 4 vCPUs (AMD EPYC).", "Our DFT code, r²SCAN single point with band energies, 3 runs (2 atoms): from 3 s (6×6×6 k-mesh, bands at 9 k-points) to 4 s (6×6×6 k-mesh, bands at 45 k-points) on 4 vCPUs (AMD EPYC), summing to 10 s.", "Our DFT code, HSE06 single point with band energies (2 atoms, 6×6×6 k-mesh, bands at 3 k-points): 14 s on 16 vCPUs (AMD EPYC).", "Our DFT code, r²SCAN DFPT Γ-point phonons, permittivity and Born charges with their ground state (2 atoms, 7×7×7 k-mesh, further k-points of its own for the field's response): 13 s on 4 vCPUs (AMD EPYC).", "pydefect, finite-size charge corrections, 19 runs: 2 to 3 s each on 4 vCPUs, summing to 40 s.", "Its runs, timed or not, include those on the perfect crystal, and the semilocal search for the defect's structures."]}}